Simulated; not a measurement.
{"formula": "Li5CrBr8", "space_group": "Cmmm", "property": "magnetic ground state among collinear orders", "method": {"name": "r²SCAN+U (U = 1 eV on Cr)", "program": "dft", "known_error": "On oxides and halides with a U in our tests, it told rightly whether a magnet has a net moment or is an antiferromagnet in 158 of 184, missed measured ordered moments by 0.3 μB on average, and gave an order to 10 of 11 that really have none. Its competing phases and elements may have used any of our builds. Put on one zero, their energies agreed within 0.13 meV per atom in nine of ten, but about one magnetic run in fifty ended in another state."}, "notes": ["The moments are spins alone, and a site's is that within a sphere whose radius is about 0.4 of its atom's shortest bond.", "A label such as Br3 counts that element's sites, in the structure's order.", "In our tests on five chlorides and bromides, the gap in r²SCAN with a U was up to 1.5 eV too narrow."], "caution": "Some of these results are doubtful; see the notes after them.", "structure": {"cell": {"a": 7.745, "b": 10.825, "c": 7.715}, "sites": [["Li", "2a", 0, 0, 0], ["Li", "8m", 0.25, 0.25, 0.2337], ["Cr", "2d", 0, 0, 0.5], ["Br", "4i", 0, 0.2522, 0], ["Br", "4j", 0, 0.234, 0.5], ["Br", "8o", 0.2316, 0, 0.2682]], "relaxed_in": "r²SCAN+U (U = 1 eV on Cr)", "starting_structure": "a calculated one, made by putting other elements into a structure from the Materials Project or the Crystallography Open Database and relaxing it with the learned potential PET-OMat"}, "values": {"magnetic_order": "ferromagnetic", "kind_of_order_is_decided_in_this_method": false, "net_moment_μB_per_formula_unit": 3.0, "magnetisation_T": 0.11, "site_moments_μB": {"Cr": 2.93, "Br3": -0.03}, "list_of_orders": [{"order": "spins opposed in none of the Cr–Cr pairs at 6.66 Å and all at 7.72 Å", "energy_meV_per_magnetic_atom": 0.0}, {"order": "parallel spins", "energy_meV_per_magnetic_atom": 0}, {"order": "spins opposed in half of the Cr–Cr pairs at 6.66 Å and all at 7.72 Å", "energy_meV_per_magnetic_atom": 0.2}, {"order": "spins opposed in half of the Cr–Cr pairs at 6.66 Å and none at 7.72 Å", "energy_meV_per_magnetic_atom": 0.3}, {"order": "spins opposed in all of the Cr–Cr pairs at 6.66 Å and all at 7.72 Å", "energy_meV_per_magnetic_atom": 0.7}]}, "ground_state": {"method": "r²SCAN+U", "program": "dft", "energy_above_hull_meV_per_atom": 4}, "notes_on_the_results": {"notes": ["By their coarse meshes of k-points, the list's energies can be several meV off.", "The magnetic order is undecided, since the lowest states are too close to rank with confidence. One of them has opposed spins and no net moment, and the values are for another.", "This is the lowest state found from seven collinear starts. The list's distances and energies, per Cr, are from rougher runs with fewer k-points, on the structure relaxed from parallel spins. With the full k-points, and relaxed only where that promised a gain, the best other state lies within 0.1 meV per Cr of it. The gap depends on the order: in r²SCAN+U and on the same k-points, another state, with opposed spins and no net moment, has a gap that is 0.10 eV wider. The list leaves out further states, from +1.0 up."]}}